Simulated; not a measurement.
{"material": "amorphous SiO₂/largely crystalline HfO₂ with an oxide layer of Sc", "family": "dipole layers between amorphous silica and largely crystalline hafnia", "design": {"dopant": "Sc", "codopant": null, "share": 50}, "added_cations_1e14_per_cm2": {"Sc": 7.26}, "method": "Learned potentials made this structure. NEP89 quenched the two films, and PET-MAD relaxed them, and then, with every mass set to 25 u, melted the middle of the stack at 5000 K, held it at 3200 K for 4.5 ps, cooled it to 1400 K in 9 ps and then to 100 K, and relaxed it. r²SCAN at 500 eV (PAW, Γ point, dipole correction) then relaxed it for up to 12 steps, towards 0.12 eV/Å. Atoms tagged 0 stayed where the potentials put them, and those tagged 2 moved as one body. The undoped stacks' and crystalline oxides' values were calculated beforehand in the DFT code, with the same PAW files. A threshold shift is the vacuum step of a blank, which is the same stack with a layer of HfO₂, less this stack's.", "check_against_measurements": "This method missed its check: for six elements, differences between mean shifts were 0.32 V off, where 0.25 was allowed and predicting no change gives 0.44. That supports a large change's direction, and not its size. The other quantities are unchecked. Measured with Sc alone, in other stacks: −0.05 V for a whole film of its oxide, with fixed charge taken out (Adachi et al., ECS Transactions 11(4), 157, 2007).", "limits": "There is no silicon channel, gate metal or fixed charge, and the layer was put at the interface by hand. The potentials have no explicit long-range electrostatics. PET-MAD's energies favour large dipoles more than r²SCAN's do, so it probably exaggerates differences between layers. The slab's free faces can set its gap. The melt's height is fixed by an assumed volume for each oxide, which the added thickness mostly repeats.", "note": "This is one small glass. Its step scatters from glass to glass by 0.6 to 1.2 V, depending on the layer, so only the mean of many is a prediction. A state's shares are as the DFT code divides it among the atoms, and another division would give other shares.", "zero_of_the_shifts": "The blank only adds HfO₂ to HfO₂, which should shift nothing, yet its vacuum step lies 0.26 ± 0.05 V from that of the stack with no layer, for an unknown cause. So the zero of these shifts is unsure by about that much, and those from the blank were mostly more negative than the measured ones. This layer's mean shift is negative from the blank and positive from the stack with no layer, so the calculation doesn't show which way it moves a threshold.", "threshold_shift_of_all_cells_V": {"mean": -0.062, "standard_error": 0.065, "cells": 127, "mean_from_the_stack_with_no_layer": 0.209}, "r2SCAN": {"vacuum_step_hafnia_less_silica_eV": 0.574, "slab_gap_eV": 3.997, "highest_filled_state_shares": {"Si": 0.0, "O": 0.93, "Hf": 0.07, "Sc": 0.0}, "lowest_empty_state_shares": {"Si": 0.01, "O": 0.31, "Hf": 0.27, "Sc": 0.41}, "threshold_shift_V": -0.97, "largest_force_left_eV_per_angstrom": 0.103, "dopants": {"Sc": {"effective_coordination_number": 5.01, "oxygen_bond_angstrom": 2.082, "share_of_its_oxygens_on_Si": 0.4, "share_of_its_oxygens_on_Hf": 0.67}}, "Si_O_Si_bridges": 41, "oxygens_on_one_Si": 14, "O_O_bonds": 0}, "structure_from_the_learned_potentials": {"cell_angstrom": [10.5, 10.5, 30.0], "elements": "Si O O Si Si Si Si O O Si Si O Si O O O O O O Si O O Si O O O O Si O Si O Si O O O O O O Si O O O Si O Si O Si Si O Si O Si Si O O Si O O O O O O O Si O Si O O O O O O O O O O Hf O O O O O O Hf Hf O Hf Hf Hf Hf O Hf O O Hf Hf Hf O O O O O O Hf Hf O O O O O O O Hf O O Hf O O O O O Hf O Hf O O O O O O O Hf O Hf O Hf Hf O O O Hf O Hf Hf Sc O O O Sc Sc O O O Sc Sc O O Sc O Sc O O Sc O", "tags": "11100111110010101000110110011010100010101011100001110010100110110111010111121121121111111211121121112122112111212211122121112212122112112111221111111111111111111111", "positions_angstrom": [[0.052, 0.485, 13.621], [4.224, 5.729, 13.302], [2.788, 7.853, 12.572], [3.596, 3.694, 6.813], [5.059, 10.08, 8.633], [7.467, 3.067, 12.584], [5.664, 5.618, 16.217], [1.932, 10.484, 11.313], [0.03, 4.088, 11.577], [1.41, 7.204, 11.909], [6.963, 6.134, 8.4], [6.933, 4.547, 8.691], [0.483, 9.806, 11.075], [4.485, 0.013, 5.423], [7.228, 8.991, 11.831], [4.47, 0.942, 7.937], [2.791, 1.898, 15.714], [0.477, 1.61, 8.08], [4.698, 9.013, 7.485], [1.615, 8.083, 7.272], [6.189, 3.996, 12.924], [10.226, 5.787, 9.543], [4.222, 6.594, 6.766], [0.76, 4.21, 14.159], [7.892, 3.412, 11.042], [10.227, 4.294, 7.422], [6.672, 10.283, 8.8], [4.329, 7.266, 12.836], [10.293, 5.574, 19.456], [5.058, 1.201, 6.42], [7.158, 1.524, 12.925], [3.952, 9.093, 6.022], [10.097, 10.483, 9.934], [4.401, 7.62, 5.485], [2.312, 8.982, 6.063], [0.42, 6.954, 7.2], [0.299, 7.03, 13.068], [8.428, 6.353, 7.698], [4.248, 3.133, 9.862], [5.656, 6.439, 7.508], [0.761, 8.242, 10.843], [4.059, 3.789, 8.361], [3.478, 0.424, 10.983], [3.317, 1.866, 10.278], [7.183, 3.221, 9.6], [4.502, 2.638, 5.969], [7.608, 0.792, 7.901], [0.862, 3.185, 7.897], [8.03, 2.126, 8.772], [6.846, 7.48, 11.286], [1.473, 10.417, 14.139], [0.757, 4.855, 10.374], [9.959, 5.845, 7.939], [2.048, 3.235, 6.797], [10.07, 9.892, 12.485], [10.395, 0.1, 8.334], [7.001, 7.098, 9.713], [1.39, 3.783, 9.324], [3.802, 5.15, 6.165], [4.307, 0.328, 12.379], [5.234, 7.278, 11.512], [8.996, 0.065, 7.472], [2.311, 6.003, 15.574], [4.597, 4.231, 12.744], [0.916, 9.347, 8.073], [10.343, 3.48, 13.038], [5.751, 2.543, 9.902], [4.229, 9.863, 9.993], [6.688, 1.162, 6.585], [1.816, 5.865, 11.099], [2.917, 7.122, 7.681], [7.713, 9.318, 14.531], [4.527, 4.474, 16.088], [6.301, 1.301, 19.485], [4.811, 6.994, 16.187], [6.726, 0.247, 24.577], [8.389, 5.794, 16.858], [0.046, 9.609, 17.192], [8.656, 6.023, 22.937], [1.091, 8.521, 20.11], [5.167, 0.17, 15.05], [9.92, 3.983, 22.196], [4.856, 8.411, 13.871], [8.668, 9.195, 16.358], [3.092, 5.927, 17.507], [6.61, 8.248, 20.358], [3.808, 1.117, 18.887], [5.489, 5.946, 19.799], [0.198, 2.368, 21.302], [5.254, 5.823, 23.447], [8.986, 9.942, 19.76], [5.623, 2.232, 21.57], [4.438, 7.246, 18.588], [3.567, 9.414, 23.405], [7.017, 9.851, 19.319], [10.311, 5.93, 21.622], [7.593, 7.601, 22.231], [2.055, 4.183, 17.41], [4.807, 2.298, 17.609], [3.889, 2.326, 20.472], [6.639, 4.824, 24.421], [7.034, 5.695, 15.384], [0.359, 7.524, 22.701], [5.486, 9.866, 23.387], [0.222, 3.892, 18.314], [3.632, 7.528, 21.101], [7.4, 2.69, 22.487], [6.206, 6.081, 21.673], [8.517, 3.798, 17.636], [0.919, 0.611, 20.439], [1.978, 2.486, 22.322], [4.536, 9.809, 18.254], [2.731, 0.558, 22.15], [6.052, 7.894, 23.557], [8.703, 7.545, 17.745], [10.34, 0.625, 18.729], [1.391, 3.495, 19.962], [6.372, 0.279, 21.77], [4.612, 4.11, 22.424], [6.344, 5.409, 17.779], [3.5, 6.555, 23.949], [2.903, 4.092, 21.235], [9.217, 7.514, 20.784], [3.078, 8.503, 19.503], [8.535, 9.28, 22.848], [9.879, 0.815, 22.292], [9.665, 2.392, 19.496], [8.891, 2.41, 24.526], [3.018, 9.49, 15.962], [1.827, 5.649, 21.914], [4.447, 1.301, 22.973], [1.524, 0.443, 16.225], [6.819, 9.176, 17.315], [8.169, 0.939, 23.408], [2.047, 0.54, 18.17], [10.218, 9.333, 21.57], [8.293, 4.066, 23.622], [8.406, 0.659, 17.461], [3.562, 10.254, 20.504], [6.214, 3.946, 19.93], [2.45, 7.682, 22.705], [1.445, 9.613, 22.453], [6.655, 2.936, 18.285], [4.964, 9.032, 16.427], [2.522, 3.907, 15.308], [10.253, 5.23, 16.592], [3.72, 5.057, 19.558], [7.822, 6.629, 12.258], [6.404, 10.232, 13.234], [3.415, 9.895, 13.95], [3.88, 3.232, 13.8], [1.858, 7.292, 18.104], [8.776, 3.516, 13.521], [4.955, 2.233, 15.544], [8.771, 2.094, 16.169], [4.152, 4.138, 11.163], [0.241, 1.909, 12.919], [10.415, 7.513, 18.876], [9.33, 7.435, 15.254], [8.769, 7.997, 13.282], [9.724, 0.565, 15.004], [6.836, 2.592, 16.108], [0.495, 6.181, 14.958], [0.205, 2.032, 17.069]]}, "structure_after_r2SCAN": {"cell_angstrom": [10.5, 10.5, 30.0], "elements": "Si O O Si Si Si Si O O Si Si O Si O O O O O O Si O O Si O O O O Si O Si O Si O O O O O O Si O O O Si O Si O Si Si O Si O Si Si O O Si O O O O O O O Si O Si O O O O O O O O O O Hf O O O O O O Hf Hf O Hf Hf Hf Hf O Hf O O Hf Hf Hf O O O O O O Hf Hf O O O O O O O Hf O O Hf O O O O O Hf O Hf O O O O O O O Hf O Hf O Hf Hf O O O Hf O Hf Hf Sc O O O Sc Sc O O O Sc Sc O O Sc O Sc O O Sc O", "tags": "11100111110010101000110110011010100010101011100001110010100110110111010111121121121111111211121121112122112111212211122121112212122112112111221111111111111111111111", "positions_angstrom": [[0.043, 0.488, 13.488], [4.156, 5.694, 13.247], [2.75, 7.825, 12.501], [3.596, 3.694, 6.813], [5.059, 10.08, 8.633], [7.374, 3.011, 12.559], [5.467, 5.614, 16.01], [1.884, 10.464, 11.205], [-0.087, 4.111, 11.53], [1.37, 7.197, 11.856], [6.963, 6.134, 8.4], [6.933, 4.547, 8.691], [0.451, 9.765, 11.014], [4.485, 0.013, 5.423], [7.127, 8.953, 11.795], [4.47, 0.942, 7.937], [2.649, 1.857, 15.713], [0.477, 1.61, 8.08], [4.698, 9.013, 7.485], [1.615, 8.083, 7.272], [6.108, 3.95, 12.884], [10.218, 5.794, 9.534], [4.222, 6.594, 6.766], [0.637, 4.145, 14.102], [7.845, 3.385, 11.038], [10.227, 4.294, 7.422], [6.672, 10.283, 8.8], [4.286, 7.219, 12.743], [10.046, 5.587, 19.34], [5.058, 1.201, 6.42], [7.045, 1.479, 12.876], [3.952, 9.093, 6.022], [10.04, 10.466, 9.905], [4.401, 7.62, 5.485], [2.312, 8.982, 6.063], [0.42, 6.954, 7.2], [0.231, 7.068, 12.988], [8.428, 6.353, 7.698], [4.228, 3.108, 9.846], [5.656, 6.439, 7.508], [0.75, 8.211, 10.746], [4.059, 3.789, 8.361], [3.436, 0.404, 10.967], [3.296, 1.844, 10.247], [7.159, 3.211, 9.59], [4.502, 2.638, 5.969], [7.608, 0.792, 7.901], [0.862, 3.185, 7.897], [8.03, 2.126, 8.772], [6.782, 7.449, 11.241], [1.446, 10.396, 14.022], [0.725, 4.842, 10.367], [9.959, 5.845, 7.939], [2.048, 3.235, 6.797], [10.032, 9.858, 12.406], [10.395, 0.1, 8.334], [6.991, 7.131, 9.666], [1.39, 3.783, 9.324], [3.802, 5.15, 6.165], [4.214, 0.307, 12.376], [5.177, 7.178, 11.409], [8.996, 0.065, 7.472], [2.16, 5.975, 15.429], [4.517, 4.192, 12.704], [0.916, 9.347, 8.073], [10.263, 3.418, 12.957], [5.732, 2.519, 9.871], [4.221, 9.855, 9.981], [6.688, 1.162, 6.585], [1.785, 5.826, 11.105], [2.917, 7.122, 7.681], [7.693, 9.363, 14.45], [4.362, 4.44, 15.958], [6.159, 1.522, 19.428], [4.576, 6.96, 16.0], [6.429, 0.317, 24.397], [8.208, 5.838, 16.578], [-0.177, 9.584, 17.053], [8.359, 6.094, 22.757], [0.708, 8.734, 19.82], [5.032, 0.095, 15.024], [9.623, 4.053, 22.016], [4.849, 8.373, 13.73], [8.434, 9.239, 16.332], [2.886, 6.002, 17.364], [6.294, 8.275, 20.192], [3.528, 1.282, 18.69], [5.316, 6.142, 19.576], [-0.096, 2.445, 21.136], [4.956, 5.894, 23.267], [8.643, 10.056, 19.626], [5.321, 2.344, 21.421], [4.182, 7.547, 18.291], [3.269, 9.485, 23.225], [6.647, 9.994, 19.302], [10.007, 5.989, 21.463], [7.295, 7.672, 22.051], [1.902, 4.206, 17.3], [4.692, 2.357, 17.477], [3.667, 2.512, 20.238], [6.341, 4.895, 24.241], [6.807, 5.674, 15.136], [0.061, 7.594, 22.521], [5.189, 9.936, 23.207], [0.009, 3.921, 18.149], [3.209, 7.734, 20.844], [7.103, 2.76, 22.307], [5.879, 6.164, 21.489], [8.361, 3.832, 17.382], [0.705, 0.752, 20.278], [1.681, 2.557, 22.142], [4.478, 10.042, 18.242], [2.433, 0.628, 21.97], [5.754, 7.964, 23.377], [8.47, 7.524, 17.574], [10.094, 0.628, 18.605], [1.156, 3.537, 19.784], [6.074, 0.349, 21.59], [4.315, 4.18, 22.244], [6.171, 5.539, 17.554], [3.202, 6.625, 23.769], [2.625, 4.192, 21.046], [8.921, 7.574, 20.609], [2.709, 8.733, 19.264], [8.238, 9.351, 22.668], [9.582, 0.885, 22.112], [9.387, 2.428, 19.314], [8.594, 2.481, 24.346], [2.865, 9.423, 15.944], [1.53, 5.72, 21.734], [4.149, 1.371, 22.793], [1.322, 0.412, 16.107], [6.628, 9.201, 17.3], [7.871, 1.009, 23.228], [1.868, 0.339, 18.059], [9.914, 9.394, 21.413], [7.995, 4.136, 23.442], [8.25, 0.67, 17.212], [3.302, 10.43, 20.328], [6.048, 4.185, 19.701], [2.152, 7.752, 22.525], [1.148, 9.684, 22.273], [6.504, 3.059, 18.153], [4.757, 8.938, 16.557], [2.412, 3.87, 15.253], [10.13, 5.309, 16.52], [3.531, 5.286, 19.403], [7.774, 6.59, 12.181], [6.299, 10.178, 13.218], [3.382, 9.805, 13.961], [3.761, 3.174, 13.707], [1.598, 7.298, 17.974], [8.707, 3.404, 13.495], [4.835, 2.17, 15.431], [8.621, 2.147, 15.972], [4.113, 4.13, 11.113], [0.225, 1.883, 12.717], [10.156, 7.491, 18.697], [9.104, 7.287, 15.107], [8.689, 7.974, 13.216], [9.75, 0.675, 14.868], [6.691, 2.599, 15.933], [0.352, 6.129, 14.841], [0.074, 2.021, 16.996]]}, "run_times": ["melt and quench of 2 cells with the learned potential PET-MAD, 64 runs (164 atoms): 3,988 to 5,623 s each on 4 vCPUs (AMD EPYC).", "r²SCAN relaxation, 127 runs (164 atoms): 100 to 1,087 s each on 16 vCPUs (AMD EPYC, Intel Xeon).", "HSE06 single point, 4 runs (164 atoms): 388 to 533 s each on 16 vCPUs (AMD EPYC)."]}